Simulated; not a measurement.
{"material": "amorphous SiO₂/largely crystalline HfO₂ with an oxide layer of 75% Mo and 25% Ta", "family": "dipole layers between amorphous silica and largely crystalline hafnia", "design": {"dopant": "Ta", "codopant": "Mo", "share": 75}, "added_cations_1e14_per_cm2": {"Mo": 5.44, "Ta": 1.81}, "method": "Learned potentials made this structure. NEP89 quenched the two films, and PET-MAD relaxed them, and then, with every mass set to 25 u, melted the middle of the stack at 5000 K, held it at 3200 K for 4.5 ps, cooled it to 1400 K in 9 ps and then to 100 K, and relaxed it. r²SCAN at 500 eV (PAW, Γ point, dipole correction) then relaxed it for up to 12 steps, towards 0.12 eV/Å. Atoms tagged 0 stayed where the potentials put them, and those tagged 2 moved as one body. The undoped stacks' and crystalline oxides' values were calculated beforehand in the DFT code, with the same PAW files. A threshold shift is the vacuum step of a blank, which is the same stack with a layer of HfO₂, less this stack's.", "check_against_measurements": "This method missed its check: for six elements, differences between mean shifts were 0.32 V off, where 0.25 was allowed and predicting no change gives 0.44. That supports a large change's direction, and not its size. The other quantities are unchecked. No measured shift was compared for Mo.", "limits": "There is no silicon channel, gate metal or fixed charge, and the layer was put at the interface by hand. The potentials have no explicit long-range electrostatics. PET-MAD's energies favour large dipoles more than r²SCAN's do, so it probably exaggerates differences between layers. The slab's free faces can set its gap. The melt's height is fixed by an assumed volume for each oxide, which the added thickness mostly repeats.", "note": "This is one small glass. Its step scatters from glass to glass by 0.6 to 1.2 V, depending on the layer, so only the mean of many is a prediction. A state's shares are as the DFT code divides it among the atoms, and another division would give other shares.", "zero_of_the_shifts": "The blank only adds HfO₂ to HfO₂, which should shift nothing, yet its vacuum step lies 0.26 ± 0.05 V from that of the stack with no layer, for an unknown cause. So the zero of these shifts is unsure by about that much, and those from the blank were mostly more negative than the measured ones.", "threshold_shift_of_all_cells_V": {"mean": -0.42, "standard_error": 0.08, "cells": 127, "mean_from_the_stack_with_no_layer": -0.156}, "r2SCAN": {"vacuum_step_hafnia_less_silica_eV": -2.027, "slab_gap_eV": 1.845, "highest_filled_state_shares": {"Si": 0.02, "O": 0.95, "Hf": 0.02, "Mo": 0.0, "Ta": 0.0}, "lowest_empty_state_shares": {"Si": 0.0, "O": 0.35, "Hf": 0.03, "Mo": 0.61, "Ta": 0.01}, "threshold_shift_V": 0.005, "largest_force_left_eV_per_angstrom": 0.117, "dopants": {"Mo": {"effective_coordination_number": 4.5, "oxygen_bond_angstrom": 1.82, "share_of_its_oxygens_on_Si": 0.19, "share_of_its_oxygens_on_Hf": 0.48}, "Ta": {"effective_coordination_number": 4.85, "oxygen_bond_angstrom": 1.954, "share_of_its_oxygens_on_Si": 0.09, "share_of_its_oxygens_on_Hf": 0.55}}, "Si_O_Si_bridges": 43, "oxygens_on_one_Si": 10, "O_O_bonds": 0}, "structure_from_the_learned_potentials": {"cell_angstrom": [10.5, 10.5, 31.0], "elements": "Si O Si O Si O Si Si O O O Si O Si O O O Si O O O O Si O Si O O O O Si O O O O O O Si Si Si Si Si O O O O O Si O O O O O O O O O Si O O O Si Si O O O Si O Si O O Si Si O O Hf Hf O O Hf O Hf O O O O Hf Hf O Hf O Hf O O Hf O O O O O Hf O Hf O O O O Hf O O O O Hf O O Hf O O Hf Hf O O Hf O Hf Hf O Hf O O O Hf O O O Hf O O O O O O Hf Hf O Mo Mo O O O O O Mo Mo Ta O O O O O O O Ta Mo O O O O O O O O O O O Mo", "tags": "0101000011111101111111011001100100101110100001111000001000010100110100101212211221211221122211122111212111112212111122111222121212212212221212221111111111111111111111111111111", "positions_angstrom": [[3.743, 9.258, 7.474], [5.267, 3.023, 11.25], [0.996, 9.025, 6.632], [3.199, 1.562, 10.866], [5.669, 6.847, 7.64], [3.729, 0.395, 7.687], [1.188, 6.043, 6.313], [9.689, 3.949, 6.082], [7.962, 5.922, 13.748], [3.301, 2.755, 17.258], [3.683, 5.214, 15.25], [8.741, 0.965, 9.476], [1.974, 7.828, 10.829], [1.441, 4.354, 11.138], [6.398, 7.084, 9.065], [5.354, 9.593, 15.213], [8.463, 8.341, 14.759], [9.638, 7.624, 17.312], [0.284, 4.524, 10.029], [8.828, 9.906, 9.875], [3.747, 7.864, 14.015], [1.146, 0.596, 12.563], [3.985, 4.706, 6.434], [6.569, 3.332, 13.434], [2.34, 0.359, 11.518], [5.349, 4.508, 5.508], [6.988, 3.467, 7.342], [9.102, 1.923, 10.731], [9.24, 9.797, 12.396], [10.188, 5.199, 8.747], [9.614, 4.097, 7.709], [10.456, 10.018, 14.647], [8.946, 6.193, 9.032], [3.477, 3.138, 6.673], [1.349, 5.7, 12.044], [4.702, 2.614, 8.754], [5.246, 2.569, 12.818], [10.231, 0.275, 13.26], [3.999, 2.827, 10.251], [4.295, 1.884, 7.37], [10.094, 8.417, 14.669], [2.595, 9.152, 6.325], [4.532, 5.652, 7.685], [8.241, 4.316, 5.376], [0.747, 9.041, 8.243], [2.888, 4.04, 10.436], [0.881, 7.258, 11.911], [7.717, 7.882, 10.989], [0.462, 7.748, 13.412], [8.18, 1.117, 6.338], [0.695, 7.567, 5.966], [9.844, 1.242, 8.347], [0.072, 10.287, 6.144], [0.232, 5.026, 5.495], [10.117, 7.736, 10.996], [2.716, 5.594, 5.909], [6.854, 4.629, 6.191], [5.634, 1.477, 6.558], [7.288, 1.22, 8.749], [5.426, 0.98, 13.068], [9.772, 1.103, 6.696], [9.724, 2.679, 12.032], [5.046, 8.304, 7.137], [3.22, 8.6, 8.867], [7.178, 5.377, 10.868], [7.649, 6.64, 9.949], [6.85, 6.189, 6.7], [1.778, 8.844, 9.542], [0.929, 5.877, 7.924], [10.278, 2.436, 5.898], [8.972, 8.879, 11.107], [7.044, 1.832, 7.253], [2.104, 4.573, 18.744], [3.109, 3.029, 23.611], [7.072, 8.642, 16.186], [1.86, 6.521, 25.198], [5.964, 4.776, 25.621], [3.039, 0.896, 14.909], [2.94, 9.933, 21.391], [0.714, 4.772, 25.624], [1.861, 3.023, 25.197], [4.414, 1.258, 21.944], [8.358, 3.023, 23.612], [4.947, 6.508, 20.166], [8.599, 6.387, 16.924], [9.772, 8.271, 24.093], [7.11, 3.024, 25.198], [4.41, 8.417, 22.007], [2.95, 2.899, 21.556], [0.716, 8.272, 25.618], [4.523, 8.275, 24.093], [5.638, 10.025, 23.808], [6.348, 4.843, 18.395], [5.422, 4.551, 20.064], [4.252, 2.793, 20.005], [0.716, 1.274, 25.62], [8.358, 6.526, 23.611], [6.696, 2.767, 20.061], [9.483, 4.747, 21.946], [0.416, 8.405, 20.34], [3.157, 4.777, 25.57], [8.082, 6.367, 21.499], [0.386, 6.52, 23.808], [3.318, 8.235, 19.822], [9.484, 1.342, 21.999], [1.439, 10.077, 19.934], [8.079, 9.823, 21.449], [3.879, 3.116, 13.474], [0.388, 3.024, 23.807], [3.107, 10.023, 23.61], [7.306, 0.294, 16.138], [9.773, 4.772, 24.094], [6.827, 4.771, 21.548], [8.758, 5.684, 19.711], [0.304, 1.292, 20.379], [8.861, 4.009, 12.288], [8.408, 1.277, 25.569], [1.859, 10.022, 25.195], [8.271, 4.76, 17.901], [10.304, 4.295, 17.916], [3.376, 9.885, 12.271], [9.773, 1.274, 24.094], [5.965, 1.274, 25.623], [7.109, 6.524, 25.196], [8.208, 3.002, 21.505], [3.158, 8.274, 25.568], [3.126, 6.811, 21.385], [3.157, 1.275, 25.563], [9.424, 8.12, 21.852], [8.404, 4.775, 25.566], [4.523, 4.775, 24.094], [1.85, 1.161, 21.752], [8.408, 8.274, 25.57], [8.357, 10.025, 23.612], [0.193, 4.803, 19.93], [5.637, 3.024, 23.809], [3.108, 6.524, 23.611], [5.966, 8.276, 25.62], [6.931, 1.158, 21.821], [0.384, 10.023, 23.808], [4.351, 10.408, 19.874], [4.525, 1.274, 24.092], [7.111, 10.024, 25.199], [5.637, 6.526, 23.806], [4.8, 9.745, 13.525], [7.257, 4.89, 12.655], [0.16, 7.785, 16.049], [6.65, 10.171, 19.978], [5.785, 1.369, 18.247], [0.014, 7.426, 18.651], [9.513, 1.722, 13.326], [6.553, 1.76, 16.728], [5.657, 1.239, 20.418], [3.261, 2.593, 15.238], [7.831, 2.994, 16.883], [9.513, 10.063, 20.151], [1.184, 3.325, 20.856], [1.761, 8.39, 21.911], [5.825, 8.372, 18.03], [6.989, 8.026, 20.982], [5.453, 5.68, 13.0], [5.273, 8.452, 19.745], [4.653, 6.413, 14.473], [5.935, 8.823, 12.724], [0.803, 3.105, 11.956], [1.566, 10.277, 10.231], [0.985, 1.892, 18.449], [5.287, 2.367, 15.646], [3.873, 4.783, 21.795], [8.578, 8.832, 17.471], [5.944, 6.941, 15.564], [1.457, 3.305, 15.718], [1.252, 6.315, 20.704], [9.376, 2.903, 19.929], [1.595, 3.314, 17.587]]}, "structure_after_r2SCAN": {"cell_angstrom": [10.5, 10.5, 31.0], "elements": "Si O Si O Si O Si Si O O O Si O Si O O O Si O O O O Si O Si O O O O Si O O O O O O Si Si Si Si Si O O O O O Si O O O O O O O O O Si O O O Si Si O O O Si O Si O O Si Si O O Hf Hf O O Hf O Hf O O O O Hf Hf O Hf O Hf O O Hf O O O O O Hf O Hf O O O O Hf O O O O Hf O O Hf O O Hf Hf O O Hf O Hf Hf O Hf O O O Hf O O O Hf O O O O O O Hf Hf O Mo Mo O O O O O Mo Mo Ta O O O O O O O Ta Mo O O O O O O O O O O O Mo", "tags": "0101000011111101111111011001100100101110100001111000001000010100110100101212211221211221122211122111212111112212111122111222121212212212221212221111111111111111111111111111111", "positions_angstrom": [[3.743, 9.258, 7.474], [5.355, 2.951, 11.243], [0.996, 9.025, 6.632], [3.318, 1.452, 10.896], [5.669, 6.847, 7.64], [3.729, 0.395, 7.687], [1.188, 6.043, 6.313], [9.689, 3.949, 6.082], [8.163, 5.874, 13.73], [3.832, 2.426, 17.357], [4.016, 5.104, 15.458], [8.744, 0.934, 9.474], [1.95, 7.688, 10.728], [1.487, 4.287, 11.111], [6.398, 7.084, 9.065], [5.789, 9.499, 15.202], [8.783, 8.17, 14.821], [10.118, 7.522, 17.357], [0.337, 4.529, 10.009], [8.909, 9.884, 9.894], [3.987, 7.785, 14.268], [1.318, 0.56, 12.659], [3.985, 4.706, 6.434], [6.814, 3.212, 13.351], [2.478, 0.255, 11.593], [5.349, 4.508, 5.508], [6.988, 3.467, 7.342], [9.09, 1.878, 10.74], [9.382, 9.76, 12.415], [10.188, 5.199, 8.747], [9.614, 4.097, 7.709], [10.612, 9.989, 14.677], [8.946, 6.193, 9.032], [3.477, 3.138, 6.673], [1.406, 5.604, 12.064], [4.702, 2.614, 8.754], [5.497, 2.43, 12.779], [10.37, 0.238, 13.284], [4.059, 2.752, 10.277], [4.295, 1.884, 7.37], [10.4, 8.364, 14.701], [2.595, 9.152, 6.325], [4.532, 5.652, 7.685], [8.241, 4.316, 5.376], [0.747, 9.041, 8.243], [2.95, 3.958, 10.462], [0.951, 7.162, 11.906], [7.742, 7.923, 10.957], [0.724, 7.738, 13.41], [8.18, 1.117, 6.338], [0.695, 7.567, 5.966], [9.844, 1.242, 8.347], [0.072, 10.287, 6.144], [0.232, 5.026, 5.495], [10.102, 7.617, 11.114], [2.716, 5.594, 5.909], [6.854, 4.629, 6.191], [5.634, 1.477, 6.558], [7.288, 1.22, 8.749], [5.685, 0.835, 12.982], [9.772, 1.103, 6.696], [9.795, 2.614, 12.004], [5.046, 8.304, 7.137], [3.22, 8.6, 8.867], [7.223, 5.4, 10.897], [7.657, 6.66, 9.949], [6.85, 6.189, 6.7], [1.78, 8.804, 9.534], [0.929, 5.877, 7.924], [10.278, 2.436, 5.898], [9.042, 8.852, 11.133], [7.044, 1.832, 7.253], [2.686, 4.231, 18.86], [3.791, 2.73, 23.749], [7.44, 8.518, 16.233], [2.542, 6.222, 25.336], [6.645, 4.476, 25.759], [3.588, 0.571, 14.946], [3.588, 9.627, 21.539], [1.396, 4.473, 25.762], [2.543, 2.724, 25.335], [5.098, 0.967, 22.079], [9.04, 2.724, 23.75], [5.552, 6.224, 20.309], [9.228, 6.165, 17.015], [10.454, 7.972, 24.231], [7.792, 2.725, 25.336], [5.065, 8.117, 22.146], [3.618, 2.598, 21.697], [1.398, 7.973, 25.756], [5.205, 7.976, 24.231], [6.319, 9.726, 23.946], [6.998, 4.613, 18.578], [6.073, 4.269, 20.227], [4.914, 2.493, 20.151], [1.397, 0.975, 25.758], [9.039, 6.227, 23.749], [7.342, 2.502, 20.243], [10.159, 4.459, 22.076], [1.071, 8.122, 20.421], [3.838, 4.478, 25.708], [8.774, 6.096, 21.627], [1.068, 6.221, 23.946], [3.93, 7.956, 19.982], [10.148, 1.04, 22.145], [2.094, 9.796, 20.082], [8.744, 9.531, 21.576], [4.202, 2.942, 13.61], [1.07, 2.725, 23.945], [3.789, 9.724, 23.748], [7.786, 0.15, 16.18], [10.455, 4.472, 24.232], [7.498, 4.525, 21.686], [9.445, 5.433, 19.829], [0.964, 0.998, 20.536], [9.02, 3.999, 12.23], [9.089, 0.978, 25.707], [2.541, 9.723, 25.333], [8.894, 4.568, 17.996], [10.884, 3.995, 18.049], [3.525, 9.786, 12.356], [10.455, 0.975, 24.232], [6.647, 0.974, 25.761], [7.791, 6.225, 25.334], [8.863, 2.72, 21.653], [3.839, 7.975, 25.706], [3.758, 6.518, 21.511], [3.839, 0.976, 25.701], [10.088, 7.832, 21.976], [9.086, 4.476, 25.704], [5.205, 4.476, 24.232], [2.521, 0.866, 21.903], [9.09, 7.975, 25.708], [9.039, 9.726, 23.75], [0.837, 4.471, 20.064], [6.318, 2.725, 23.947], [3.79, 6.225, 23.749], [6.648, 7.977, 25.758], [7.614, 0.862, 21.946], [1.066, 9.724, 23.946], [4.992, 10.115, 20.022], [5.207, 0.975, 24.23], [7.793, 9.725, 25.337], [6.318, 6.227, 23.944], [5.002, 9.649, 13.591], [7.416, 4.853, 12.653], [0.567, 7.776, 16.053], [7.293, 9.882, 20.106], [6.414, 1.151, 18.397], [0.551, 7.377, 18.665], [9.631, 1.679, 13.322], [7.076, 1.602, 16.837], [6.319, 0.945, 20.553], [3.751, 2.273, 15.345], [8.37, 2.821, 16.947], [10.155, 9.787, 20.276], [1.851, 3.024, 21.013], [2.402, 8.082, 22.048], [6.341, 8.139, 18.148], [7.642, 7.726, 21.099], [5.625, 5.58, 13.142], [5.9, 8.181, 19.886], [4.919, 6.327, 14.652], [6.007, 8.658, 12.708], [0.875, 2.99, 11.858], [1.62, 10.177, 10.345], [1.539, 1.567, 18.577], [5.782, 2.191, 15.76], [4.52, 4.487, 21.93], [8.968, 8.64, 17.522], [6.288, 6.832, 15.671], [1.957, 2.936, 15.835], [1.884, 6.052, 20.733], [10.032, 2.605, 20.098], [2.133, 2.986, 17.708]]}, "run_times": ["melt and quench of 2 cells with the learned potential PET-MAD, 64 runs (175 atoms): 2,414 to 6,155 s each on 4 vCPUs (AMD EPYC, Intel Xeon).", "r²SCAN relaxation, 128 runs (175 atoms): 132 to 1,248 s each on 16 vCPUs (AMD EPYC, Intel Xeon).", "HSE06 single point, 4 runs (175 atoms): 655 to 1,782 s each on 16 vCPUs (AMD EPYC, Intel Xeon)."]}